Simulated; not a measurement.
{"formula": "YAgW2O8", "space_group": "C2/m", "property": "surface energy and band edges", "of": {"face": "(1 1 0)", "termination": "O, with O at 0.57 Å and YAgO2 at 0.83 Å beneath it as cut"}, "method": {"name": "r²SCAN on a slab, with HSE06 for the band edges that are marked so", "program": "dft", "known_error": "In our tests on ten faces, ionisation energies were on average 0.4 eV off in HSE06 and 0.8 in r²SCAN, and up to 1.1 and 1.7 too low (MgO), and seven faces' affinities 0.3 and 0.4 eV off on average, and up to 0.9 and 1.2; the surface energy is untested."}, "notes": ["The cut breaks 8.3 Y–O (2.29 to 2.51 Å) and 4.2 Ag–O (2.32 Å) bonds per nm², besides 4.2 Ag–O (2.75 Å) contacts, for the two new faces together.", "The slab is bare and stoichiometric. A learned potential (PET-OMat) chose its cut and starting positions, from which r²SCAN relaxed it, with its middle held. A reconstruction may have been missed.", "The values leave out spin–orbit coupling.", "The remaining notes are on the crystal's structure and ground state.", "r²SCAN puts Cu's and Ag's filled d levels too high, so such a compound's gap is typically 0.8 to 1.5 eV too narrow, and can close."], "caution": "The crystal's structure or ground state is in some doubt; see the notes after the results.", "structure": {"cell": {"a": 9.884, "b": 10.733, "c": 7.217, "beta": 127.24}, "sites": [["Ag", "4i", 0.1841, 0, 0.5166], ["Y", "4g", 0, 0.1941, 0], ["W", "4h", 0, 0.3334, 0.5], ["W", "4i", 0.2933, 0, 0.0301], ["O", "4i", 0.0596, 0, 0.8672], ["O", "4i", 0.4782, 0, 0.662], ["O", "8j", 0.0485, 0.2337, 0.3524], ["O", "8j", 0.1713, 0.3705, 0.0891], ["O", "8j", 0.2254, 0.3754, 0.7538]], "relaxed_in": "r²SCAN", "starting_structure": "a calculated one from the Materials Cloud three-dimensional crystals database, as copied in the data set Massive Atomic Diversity", "slab": {"atoms": 72, "thickness_A": 19.0, "surface_cell": {"a": 7.22, "b": 7.3, "gamma": 65.8}}}, "values": {"surface_energy_J_per_m2": 0.56, "ionisation_energy_eV": 6.6, "electron_affinity_eV": 3.27, "ionisation_energy_hse06_eV": 7.45, "electron_affinity_hse06_eV": 2.94, "gap_at_face_eV": 3.33, "tensile_surface_stress_averaged_over_directions_N_per_m": 0.5, "outer_atoms_move_out_from_slab_middle_A": {"O": -0.08}}, "ground_state": {"method": "r²SCAN", "program": "dft", "energy_above_hull_meV_per_atom": 0, "magnetic_order": "none"}, "notes_on_the_results": {"notes": ["The remaining notes are on the crystal's structure and ground state.", "Learned potentials relaxed some other structures of this formula and put them higher, and DFT didn't calculate them, so one may still be lower."]}, "run_times": {"this_property": ["The learned potential PET-OMat, first guess at the structure, which DFT may not use (24 atoms): 15 s on 4 vCPUs (AMD EPYC).", "The learned potential PET-OMat, screening and relaxations of candidate slabs, 4 runs: from 2.5 min (at most 128 atoms, 1 face) to 23 min (at most 128 atoms, 14 faces) on 16 vCPUs (AMD EPYC), summing to 33 min.", "r²SCAN relaxation in a fixed cell, 8 runs (9 k-points, cell with vacuum): from 22 s (48 atoms, 8 steps) to 76 s (72 atoms, 9 steps) on 16 vCPUs, summing to 5.0 min.", "r²SCAN single point, 10 runs (cell with vacuum): from 6 s (48 atoms, 4 k-points) to 47 s (72 atoms, 9 k-points) on 16 vCPUs, summing to 3.4 min.", "r²SCAN single point, 5 runs: from 15 s (24 atoms, 36 k-points) to 40 s (48 atoms, 4 k-points, cell with vacuum) on 4 vCPUs (Intel Xeon), summing to 2.3 min.", "r²SCAN single point with band energies, 4 runs (72 atoms, 9 k-points, bands at 20 k-points, cell with vacuum): 30 to 95 s each on 16 vCPUs, summing to 3.9 min.", "r²SCAN single point with band energies (24 atoms, 3×3×3 k-mesh, bands at 1 k-point): 15 s on 4 vCPUs (Intel Xeon).", "HSE06 single point with band energies (24 atoms, 3×3×3 k-mesh, bands at 7 k-points): 39 s on 16 vCPUs (AMD EPYC).", "HSE06 single point, 4 runs (48 atoms, 4 k-points, cell with vacuum): 70 s to 1.8 min each on 16 vCPUs (Intel Xeon), summing to 5.4 min.", "Together these used 14 vCPU-hours.", "These runs were for 4 cuts of its faces together."]}}